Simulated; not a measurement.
{"property": "cleavage", "host": "CuAl2", "host_structure": "C16", "plane": "(1 1 0)", "series": ["The cleavage of C16 CuAl2", "The cleavage of C16 crystals on (1 1 0)"], "definition": "The work of separation is the energy to part the crystal at a cut, per unit area, and so is the sum of the two new faces' energies. The rigid one moves the two sides apart with no atom relaxed, and the traction is its slope with the opening. The cut is the one with the lowest relaxed work that was found in the plane's own cell, and the lowest work also counts any wider cell that was searched. Griffith's toughness is the stress intensity at which a sharp mode-I crack on this plane releases the lowest work, by anisotropic elasticity in plane strain. It is given as a range over the directions of the crack's front. It leaves out lattice trapping and plastic flow, so a ductile metal's real toughness is far higher. The z axis is the plane's normal, so a slab's upper face is (1 1 0).", "method": "r²SCAN in VASP 6.6.1 (a patched build), on 24 atoms that are 16.9 Å thick, in a cell of 4.81 × 4.87 Å at 60°, with about 12.5 Å of vacuum once they're apart. The learned potential PET-MAD ranked 10 cuts of the plane's own cell, and searched the lowest for other forms, in 164 relaxations from shakes and bursts of heat. It searched 2 doubled cells likewise, for reconstructions and stepped cuts, in 310 more. r²SCAN then relaxed the starts that are listed, and every value and structure here is DFT's. No atom was added or removed, and a reconstruction of a longer period would be missed. Proposed forms in which a layer peels off were left out, since in a metastable crystal they begin another phase. So were clean faces on which the search's heat or hard shakes had put an atom on another element's site, or sunk one metal below another, which takes diffusion. The slab's middle, with 6 of its atoms, was held as in the crystal. The rest was relaxed on 25 k-points, and the energy is on 64 k-points, with Methfessel–Paxton smearing of 0.2 eV and, where its faces differ, a dipole correction. A relaxation had that only if the slab has a gap and its two vacuum levels differ by over 1 eV. The closed cell has the same points in the plane, and its cut was opened by lengthening its third vector, with fewer points along that as it opens, which can move the curve's tail by up to 3% of the work. All values are from plane waves to 600 eV and the PAW datasets Cu_GW and Al. Stresses were corrected for the basis's Pulay stress. The clean cells were run without spin. PBEsol, RPBE and r²SCAN+rVV10 repeated the key energies, and the traction at r²SCAN's peak, as single points on its structures, strained to their own lattices, but for r²SCAN+rVV10, which is on r²SCAN's. The other functionals had the starting moments of r²SCAN's magnetic states, and tried no others. Bader's charges are from critic2. Neighbours are listed out to 3.11 Å, or to 1.22 times the nearest one's distance if that is more, and gaps are those on the k-mesh. There is no spin–orbit coupling, zero-point motion or temperature.", "known_errors": "The main method missed its check against published measurements, most of them taken from abstracts or at second hand: Griffith's toughness was off by 64% (1.3 MPa√m) at the median of 12 measured planes of metallic crystals, and too low in 9, as plastic flow adds to the real one, and the order was right in 60% of the pairs whose measurements differ by over 30%. The plane of lowest toughness was one that is seen to cleave most readily in 36 of 47 crystals. In a sample of planes, a finer k-mesh or a thicker slab moved the work by under 1%, but by 3% where a face reconstructs deeply. Single points in a second code, our DFT code, on the same structures gave most works within 2%, and all within about 4%. With dispersion a slab still attracts its images: twice the vacuum raised such functionals' works by up to 0.013 J/m², which is 3% of a layered crystal's. A harder search of the wider cells was then added wherever a wider form competes, except in metallic elements, but such a plane may have a still lower one. The traction is that of the cut of the lowest rigid work, and on the learned potential another cut's peak is over 10% lower in 4% of planes.", "rigid_work_of_separation_J_per_m2": {"r2SCAN": 2.52, "PBEsol": 2.7, "RPBE": 2.09, "r2SCAN+rVV10": 2.89}, "relaxed_work_of_separation_J_per_m2": {"r2SCAN": 2.42, "PBEsol": 2.62, "RPBE": 1.999, "r2SCAN+rVV10": 2.79}, "agreement_on_the_lowest_work": "The methods span 0.791 J/m², or 32% of their mean size.", "peak_traction_GPa": {"r2SCAN": 17.0, "PBEsol": 16.9, "RPBE": 14.5, "r2SCAN+rVV10": 17.7}, "agreement_on_the_traction": "The methods span 3.2 GPa, or 19% of their mean size.", "opening_at_the_peak_r2SCAN_ang": 0.52, "Griffith_toughness_r2SCAN_MPa_sqrt_m": [0.6, 0.65], "stiffness_along_the_normal_r2SCAN_GPa": 206, "cut": {"bonds_broken_in_the_cell": "4 Cu–Al of 2.55 Å, 1 Al–Al of 2.70 Å, 4 Al–Al of 3.07 Å", "outermost_atoms": "1 Al on the upper face and 2 Al on the lower", "gap_between_its_atomic_planes_ang": 1.35, "bonds_broken_per_nm2": 44.2, "rigid_work_per_broken_bond_r2SCAN_eV": 0.36}, "perfect_crystal_r2SCAN": {"space_group": "I4/mcm (140)", "conventional_cell_to_which_the_indices_refer": {"a_ang": 5.986, "c_ang": 4.807}, "atoms": [{"element": "Al", "neighbours_ang": "4 Cu at 2.551, 1 Al at 2.700, 2 Al at 2.850, 4 Al at 3.069", "bader_charge_e": 1.04}, {"element": "Cu", "neighbours_ang": "2 Cu at 2.403, 8 Al at 2.551", "bader_charge_e": -2.07}]}, "rigid_opening_r2SCAN": {"columns": ["opening_ang", "energy_J_per_m2", "traction_GPa"], "rows": ["0 | 0.0 | 0.09", "0.15 | 0.085 | 10.0", "0.3 | 0.283 | 15.2", "0.45 | 0.529 | 16.9", "0.52 | 0.648 | 17.0", "0.6 | 0.784 | 16.9", "0.8 | 1.111 | 15.6", "1.05 | 1.473 | 13.1", "1.4 | 1.852 | 8.43", "1.9 | 2.154 | 4.3", "2.6 | 2.357 | 2.04", "3.6 | 2.476 | 0.6", "apart | 2.521 | –"]}, "starts_on_the_coarser_mesh_r2SCAN": [{"start": "the rigid cut", "cut": {"bonds_broken_in_the_cell": "8 Cu–Al of 2.55 Å, 1 Al–Al of 2.70 Å, 4 Al–Al of 2.85 Å, 4 Al–Al of 3.07 Å", "outermost_atoms": "1 Al on both faces", "shape": "the sides interlock by 1.35 Å"}, "work_J_per_m2": 3.79, "ended": "with atoms on other sites"}, {"start": "the rigid cut", "work_J_per_m2": 2.42, "ended": "as the one given"}, {"start": "another start's end, with its atoms renumbered", "work_J_per_m2": 3.79}, {"start": "the rigid cut", "cut": {"bonds_broken_in_the_cell": "4 Cu–Al of 2.55 Å, 2 Al–Al of 2.70 Å, 2 Al–Al of 2.85 Å, 4 Al–Al of 3.07 Å", "outermost_atoms": "1 Al on both faces", "shape": "it shares one atomic plane's atoms between the sides"}, "work_J_per_m2": 2.79}, {"start": "the potential's lowest", "work_J_per_m2": 2.71}, {"start": "a shake of the best", "work_J_per_m2": 2.42}], "relaxed_slab_r2SCAN": {"work_function_eV": {"upper_face": 4.44, "lower_face": 4.52}, "outermost_atoms_of_the_upper_face": [{"element": "Al", "depth_ang": 0.0, "moved_outwards_ang": -0.35, "moved_sideways_ang": 0.0, "neighbours_ang": "4 Cu at 2.480, 2 Al at 2.690, 2 Al at 2.924", "bader_charge_e": 1.1}, {"element": "Cu", "depth_ang": 0.48, "moved_outwards_ang": -0.06, "moved_sideways_ang": 0.0, "neighbours_ang": "2 Cu at 2.403, 2 Al at 2.480, 4 Al at 2.542", "bader_charge_e": -1.55}, {"element": "Al", "depth_ang": 1.21, "moved_outwards_ang": -0.03, "moved_sideways_ang": 0.0, "neighbours_ang": "4 Cu at 2.542, 1 Al at 2.677, 2 Al at 2.690, 4 Al at 3.088", "bader_charge_e": 1.12}], "outermost_atoms_of_the_lower_face": [{"element": "Al", "depth_ang": 0.0, "moved_outwards_ang": -0.04, "moved_sideways_ang": 0.01, "neighbours_ang": "2 Cu at 2.561, 1 Al at 2.727, 2 Al at 2.836, 2 Al at 3.080", "bader_charge_e": 0.4}, {"element": "Al", "depth_ang": 1.36, "moved_outwards_ang": -0.05, "moved_sideways_ang": 0.0, "neighbours_ang": "4 Cu at 2.553, 2 Al at 2.833, 4 Al at 3.080", "bader_charge_e": 1.15}, {"element": "Cu", "depth_ang": 2.13, "moved_outwards_ang": -0.05, "moved_sideways_ang": 0.0, "neighbours_ang": "2 Cu at 2.403, 2 Al at 2.528, 2 Al at 2.540, 4 Al at 2.557", "bader_charge_e": -2.06}], "structure": {"cell_ang": [[4.807, 0.0, 0.0], [2.403, 4.233, 0.0], [0.0, 0.0, 28.1]], "atoms_ang": ["Al 0.000 -0.753 6.287", "Al -2.403 0.753 6.287", "Al 0.000 2.116 7.649", "Cu 1.202 0.000 8.420", "Cu -1.202 0.000 8.420", "Al 0.000 -2.116 9.149", "Al 2.403 -0.781 10.503", "Al 0.000 0.781 10.503", "Al 2.403 2.116 11.865", "Cu 3.605 0.000 12.599", "Cu 1.202 0.000 12.599", "Al 2.403 -2.116 13.365", "Al 4.807 -0.766 14.715", "Al 2.403 0.766 14.715", "Al 4.807 2.116 16.065", "Cu 6.008 0.000 16.804", "Cu 3.605 0.000 16.804", "Al 4.807 -2.116 17.591", "Al 7.210 -0.751 18.891", "Al 4.807 0.751 18.891", "Al 7.210 2.116 20.268", "Cu 8.412 0.000 21.001", "Cu 6.008 0.000 21.001", "Al 7.210 -2.116 21.477"]}}, "run_times": ["r²SCAN relaxation of the crystal, in VASP (6 atoms): 330 s on 32 vCPUs (AMD EPYC).", "a search of cuts and their faces on the learned potential PET-MAD, 2 runs (24 atoms): 333 to 356 s each on 16 vCPUs (AMD EPYC, Intel Xeon).", "r²SCAN relaxation of a slab, in VASP, 5 runs (24 atoms): 175 to 3,016 s each on 32 vCPUs (AMD EPYC).", "r²SCAN relaxation of a slab, from a shake, in VASP (24 atoms): 307 s on 32 vCPUs (AMD EPYC).", "r²SCAN single point of a slab, in VASP, 5 runs (24 atoms): 156 to 466 s each on 32 vCPUs (AMD EPYC, Intel Xeon).", "r²SCAN single point of the closed cell, in VASP (24 atoms): 213 s on 32 vCPUs (Intel Xeon).", "r²SCAN single point of a partly opened cut, in VASP, 11 runs (24 atoms): 163 to 486 s each on 32 vCPUs (AMD EPYC, Intel Xeon).", "PBEsol relaxation of the crystal, in VASP (6 atoms): 41 s on 32 vCPUs (AMD EPYC).", "PBEsol single point of the closed cell, in VASP (24 atoms): 132 s on 32 vCPUs (AMD EPYC).", "PBEsol single point of a slab, in VASP, 2 runs (24 atoms): 137 to 309 s each on 32 vCPUs (Intel Xeon).", "PBEsol single point of a partly opened cut, in VASP (24 atoms): 209 s on 32 vCPUs (AMD EPYC).", "RPBE relaxation of the crystal, in VASP (6 atoms): 67 s on 32 vCPUs (AMD EPYC).", "RPBE single point of the closed cell, in VASP (24 atoms): 84 s on 32 vCPUs (Intel Xeon).", "RPBE single point of a slab, in VASP, 2 runs (24 atoms): 125 to 234 s each on 32 vCPUs (AMD EPYC, Intel Xeon).", "RPBE single point of a partly opened cut, in VASP (24 atoms): 146 s on 32 vCPUs (AMD EPYC).", "r²SCAN+rVV10 single point of the closed cell, in VASP (24 atoms): 213 s on 32 vCPUs (AMD EPYC).", "r²SCAN+rVV10 single point of a slab, in VASP, 2 runs (24 atoms): 369 to 414 s each on 32 vCPUs (Intel Xeon).", "r²SCAN+rVV10 single point of a partly opened cut, in VASP (24 atoms): 350 s on 32 vCPUs (AMD EPYC).", "a search of faces in a wider cell on the learned potential PET-MAD, 2 runs (48 atoms): 591 to 614 s each on 16 vCPUs (AMD EPYC, Intel Xeon).", "r²SCAN phonons and stiffness of the unstrained crystal, in VASP (24 atoms): 1,826 s on 32 vCPUs (Intel Xeon)."]}